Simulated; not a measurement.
{"formula": "BeTe", "space_group": "F-43m", "property": "Seebeck coefficient against doping and temperature", "of": {"carriers": "electrons"}, "method": {"name": "Boltzmann equation at a constant relaxation time, on HSE06's bands with spin–orbit coupling, as our own script fitted them to its levels and r²SCAN's", "program": "The DFT code and BoltzTraP2 26.3.1", "known_error": "In our only tests with gaps over 1 eV in r²SCAN, on three oxides and TiCoSb, whose gaps reach 2.2 eV, it fell short of all 14 measured coefficients, typically by a third."}, "notes": ["BoltzTraP2 interpolated the bands from 147 k-points that symmetry leaves distinct, and misses further points near the edges by about 1 meV.", "Each mass is that of one parabolic band with as many electrons and the same conductivity or Seebeck coefficient.", "While one sign of carrier conducts, the coefficient depends on how the relaxation time changes with energy, and not on its length. The second set of values has scattering in proportion to the density of states, which in doped crystals missed measurements by more, nearly always falling short, and sometimes had the wrong sign.", "Doping only moves the Fermi level in the static crystal's bands, which is crude at 10²¹ per cm³. Phonon drag and polarons are left out, and whether the crystal can be so doped or so heated isn't calculated.", "The remaining notes are on the crystal's structure and ground state.", "The gap in r²SCAN is typically 20 to 30% too narrow, by our tests.", "With spin–orbit coupling a gap in r²SCAN is usually too narrow, so it needn't be nearer the real one than the gap without."], "caution": "Some of these results are doubtful; see the notes after them.", "structure": {"cell": {"a": 5.658}, "sites": [["Be", "4a", 0, 0, 0], ["Te", "4c", 0.25, 0.25, 0.25]], "relaxed_in": "r²SCAN", "starting_structure": "a calculated one from the Materials Project"}, "values": {"net_doping_per_cm3": [1e+18, 1e+19, 1e+20, 1e+21], "seebeck_coefficient_microvolt_per_K": {"300 K": [-492, -296, -122, -34], "600 K": [-583, -386, -198, -68], "900 K": [-640, -442, -250, -100]}, "seebeck_coefficient_with_scattering_by_density_of_states_microvolt_per_K": {"300 K": [-442, -249, -86, -16], "600 K": [-531, -335, -150, -34], "900 K": [-584, -386, -196, -55]}, "conductivity_over_relaxation_time_1e18_per_ohm_m_s": {"300 K": [0.077, 0.77, 7.5, 63], "600 K": [0.073, 0.73, 7.2, 62], "900 K": [0.07, 0.7, 6.9, 62]}, "fermi_level_above_the_conduction_band_bottom_eV": {"300 K": [-0.08, -0.02, 0.07, 0.33], "600 K": [-0.22, -0.1, 0.04, 0.32], "900 K": [-0.38, -0.2, -0.01, 0.3]}, "conductivity_mass_in_electron_masses": {"300 K": [0.36, 0.37, 0.38, 0.45], "600 K": [0.38, 0.39, 0.39, 0.45], "900 K": [0.4, 0.4, 0.41, 0.46]}, "seebeck_mass_in_electron_masses": {"300 K": [0.99, 0.99, 0.99, 1.1], "600 K": [1.0, 1.0, 1.0, 1.2], "900 K": [1.0, 1.0, 1.1, 1.2]}, "highest_power_factor_over_relaxation_time_1e10_W_per_m_K2_s": {"300 K": 11, "600 K": 31, "900 K": 62}, "doping_at_that_power_factor_per_cm3": {"300 K": 8e+19, "600 K": 3e+20, "900 K": 1e+21}, "seebeck_coefficient_at_that_power_factor_microvolt_per_K": {"300 K": -134, "600 K": -129, "900 K": -100}, "gap_of_these_bands_eV": 2.38}, "ground_state": {"method": "r²SCAN", "program": "dft", "energy_above_hull_meV_per_atom": 0, "magnetic_order": "none"}, "notes_on_the_results": {"notes": ["The bands are r²SCAN's, corrected by a fit to HSE06's own levels at 58 k-points. Near the edges the fit misses a point that is left out of it by about 1 meV, on average.", "The bands have a gap of 2.39 eV, against a gap of 2.09 eV in r²SCAN with spin–orbit coupling.", "Within 0.3 eV of their bottom, the conduction bands have minima at X (3 valleys). Valleys with a barrier of under 15 meV between them count as one.", "The highest power factor is sought among the dopings of 10¹⁷ to 10²¹ per cm³ that give the coefficient the carriers' own sign, and leave the Fermi level within 0.5 eV of the gap. At 900 K it is still rising at one of those limits."]}, "run_times": {"this_property": ["r²SCAN+SOC single point with band energies, 5 runs (2 atoms, 6×6×6 k-mesh): from 5 s (bands at 10 k-points) to 10 s (bands at 85 k-points) on 4 vCPUs, summing to 37 s.", "Gaussian-process model of a hybrid's correction to the bands, 3 runs: 1 to 2 s each on 4 vCPUs (Intel Xeon), summing to 4 s.", "HSE06+SOC single point with band energies, 2 runs (2 atoms, 5×5×5 k-mesh, light settings): 53 s (bands at 28 k-points) and 1.8 min (bands at 20 k-points) on 16 vCPUs (AMD EPYC).", "BoltzTraP2, band interpolation and Boltzmann transport (2 atoms, 10 bands, 147 irreducible k-points): 21 s on 4 vCPUs (Intel Xeon).", "BoltzTraP2, band interpolation and search for valleys (2 atoms, 10 bands, 147 irreducible k-points): 40 s on 4 vCPUs (Intel Xeon).", "Together these used 49 vCPU-minutes."]}}